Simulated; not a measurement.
{"case": "Ge in place of Si at the interface of WSi₂(110) on Si(111)", "method": "The results below are calculated by density functional theory, and not measured. Each follows the name of its functional. The learned potential PET-MAD relaxed 247 starting structures. From its lowest, r²SCAN in our DFT code (PAW, 500 eV, Gaussian smearing of 0.1 eV) relaxed 16 to 0.02 eV/Å on a shifted 3×3 k-mesh, and gave the listed sites' values on 6×6. The slab has a dipole correction. Its two ends are held, at the distance that PET-MAD's relaxation or else the clean cell gave, unless r²SCAN's stress across it was over 0.3 GPa and so reset that. HSE06, also in our DFT code, ran on the whole cell at r²SCAN's structures. Its value is its difference from r²SCAN on 4×4, added to r²SCAN's. Taking that on 3×3 instead moves the energies and shifts that are given by up to 0.01 eV. For 5 of HSE06's sites our DFT code warned that a state with a gap or unpaired electrons might lie lower, which wasn't pursued. Band edges are the bulk crystal's in the same functional, placed in the cell by the potential at its atoms. For the lower density, only each region's lowest site, and any undistorted rival of a distorted one, were relaxed again by r²SCAN in a wider cell, with spin where they had it and values on 3×3. The meshes leave a change of under about 0.03 eV between the densities unresolved. A site has spin only where a moment is given. Nothing has spin–orbit coupling.", "check_against_measurements": "This method failed its check against measurements: r²SCAN missed 14 segregation and partition energies at silicides and germanides by 0.46 eV (root mean square), against 0.28 eV for guessing zero, though nearly all of those rest on one study each and about half weren't at equilibrium. Its shifts at the lowest site missed 22 measured changes in the effective barrier, mostly at unknown densities of dopant, by 0.26 eV, against 0.29 eV for guessing no change, and had the right sign for only 11 of the 15 that were 0.1 eV or more. No measurement tested the segregation energy from the semiconductor's interior, which site is lowest, the barriers themselves, or any value in HSE06 or at the lower density.", "numerical_checks": "In 24 cases at contacts, r²SCAN single points in VASP came within 0.08 eV of our DFT code's for one segregation energy each and any shift, and a finer k-mesh moved those by up to 0.04 eV. A longer search found no lower site for that energy but for a form of Se in Si that only a dense sheet can take. A slab thinner by a fifth moved four dopants' energies at one contact by up to 0.07 eV from the semiconductor's interior and 0.13 eV from the metal's.", "limits": "This is one ordered interface at 0 K, with one dopant atom in each cell. It has no steps, dislocations, vacancies, clusters or second phases, which can dominate a real sample, and nothing tests whether so much of the dopant would dissolve.", "interface": "Calculated figures here are r²SCAN's, unless another method is named. WSi₂ (C11b, space group I4/mmm, with a = 3.21 and c = 7.80 Å before straining) is laid with its (110) face on Si(111), and its [0 0 1] direction along the semiconductor's [1 −1 0]. The semiconductor has r²SCAN's own lattice, and the contact is strained to fit it, by −1.3% along that direction and −2.1% across it. That leaves it under a mean compression of 7.7 GPa, which a relaxed film lacks. That stress raises a dopant's energy inside the contact by about 0.24 eV for each 5 Å³ that it adds, and does the opposite for one that shrinks the crystal. This orientation was picked because it fits a small cell, and needn't be the one in which a real film grows. The Si ends in a plane of 4 Si, with 1 bond between those atoms. The next plane has 1 Si, and the one over it 6 Si and 3 W. At the interface, 1 Si lies off the contact's own sites, and is counted with it. The bonds from the semiconductor to the contact, up to 1.2 times the sum of the covalent radii, are 4 Si–W of 2.58 to 2.68 Å and 3 Si–Si of 2.31 to 2.55 Å. The slab has 29 Å of the semiconductor under 16 Å of the contact. The contact's far face is held on the strained crystal's sites, and is bare. Hydrogen closes every bond of the semiconductor's far face. The learned potential PET-MAD searched over where each crystal ends and how the two lie, with single atoms of W and Si added or removed, and r²SCAN relaxed 7 of its lowest structures. The lowest of those was taken. Short anneals with that potential then found no lower arrangement of the same atoms. The search may have missed a lower structure, and kept only abrupt ones, so any mixing or further reaction of the two crystals is left out. The structure wasn't compared with a measured one.", "definitions": "The segregation energy is that of the cell with Ge on the lowest site found at the interface, less that with it on the lowest found in one side's interior, both in place of Si. It is negative where the dopant prefers the interface, which reaches from about 3.9 Å under the boundary to 3.3 Å over it. The boundary is the height at which Si, below, meets WSi₂. The energies in sites count from that lowest site at the interface. Every cell is neutral and has one dopant, so in an interior too the dopants form a sheet. Its carriers can pass to the other side, 1 to 2 nm away, so that reference isn't a bulk crystal's at a set Fermi level. The shift is the doped cell's barrier for electrons less the clean cell's, from the electrostatic potential at the deep atoms of each side, so that it includes any band bending in the first 1 to 2 nm. The barrier for holes changes by as much the other way. A barrier lies between the Fermi level and a band edge of bulk Si, and is negative where the Fermi level is in that band. Ge was also tried in place of W or as an interstitial, with DFT only where the potential put that near the lowest. Sites that replace different atoms are compared at the chemical potentials that the crystals Si and WSi₂ set.", "warnings": ["Some of these results are doubtful; see the notes after them."], "dopant_density_in_1e14_per_cm2": 1.95, "segregation_energy_eV": {"from the interior of Si": {"r2SCAN": -0.04, "HSE06": -0.04}, "from the interior of WSi₂": {"r2SCAN": -0.93, "HSE06": -0.87}}, "electron_barrier_shift_eV": {"r2SCAN": -0.01, "HSE06": -0.01}, "lowest_site_at_the_interface": {"relaxed_in": "r2SCAN", "place": "the second atomic layer of Si", "sort": "in place of Si", "height_over_the_boundary_A": -1.3, "neighbours": "4 Si at 2.39 to 2.45 Å", "replaces_atom": 71}, "partition_energy_eV": {"inside WSi₂ less inside Si": {"r2SCAN": 0.88, "HSE06": 0.83}}, "barriers_eV": {"r2SCAN": {"clean": {"for electrons": 0.31, "for holes": 0.47}, "doped": {"for electrons": 0.3, "for holes": 0.48}}, "HSE06": {"clean": {"for electrons": 0.44, "for holes": 0.72}, "doped": {"for electrons": 0.43, "for holes": 0.73}}}, "at_a_lower_density_in_r2SCAN": {"dopant_density_in_1e14_per_cm2": 0.49, "segregation_energy_eV": {"from the interior of Si": -0.04, "from the interior of WSi₂": -0.93}, "electron_barrier_shift_eV": 0.0, "neighbours_at_the_interface": "4 Si at 2.38 to 2.45 Å"}, "sites": [{"relaxed_in": "r2SCAN", "place": "the interior of Si", "sort": "in place of Si", "height_over_the_boundary_A": -16.2, "neighbours": "4 Si at 2.39 Å", "replaces_atom": 35, "counts_as_the_interface": false, "energy_eV": {"r2SCAN": 0.04, "HSE06": 0.04}}, {"relaxed_in": "r2SCAN", "place": "the sixth atomic layer of Si", "sort": "in place of Si", "height_over_the_boundary_A": -7.5, "neighbours": "4 Si at 2.38 to 2.40 Å", "replaces_atom": 49, "counts_as_the_interface": false, "energy_eV": {"r2SCAN": 0.04}}, {"relaxed_in": "r2SCAN", "place": "the third atomic layer of Si", "sort": "in place of Si", "height_over_the_boundary_A": -3.6, "neighbours": "4 Si at 2.37 to 2.42 Å", "replaces_atom": 74, "counts_as_the_interface": true, "energy_eV": {"r2SCAN": 0.02, "HSE06": 0.02}, "electron_barrier_shift_eV": {"r2SCAN": 0.0, "HSE06": 0.0}}, {"relaxed_in": "r2SCAN", "place": "the second atomic layer of Si", "sort": "in place of Si", "height_over_the_boundary_A": -1.4, "neighbours": "4 Si at 2.31 to 2.49 Å", "replaces_atom": 83, "counts_as_the_interface": true, "energy_eV": {"r2SCAN": 0.02}, "electron_barrier_shift_eV": {"r2SCAN": -0.01}}, {"relaxed_in": "r2SCAN", "place": "the second atomic layer of Si", "sort": "in place of Si", "height_over_the_boundary_A": -1.3, "neighbours": "4 Si at 2.39 to 2.45 Å", "replaces_atom": 71, "counts_as_the_interface": true, "energy_eV": {"r2SCAN": 0.0, "HSE06": 0.0}, "electron_barrier_shift_eV": {"r2SCAN": -0.01, "HSE06": -0.01}}, {"relaxed_in": "r2SCAN", "place": "the second atomic layer of Si", "sort": "in place of Si", "height_over_the_boundary_A": -1.2, "neighbours": "4 Si at 2.41 to 2.51 Å", "replaces_atom": 75, "counts_as_the_interface": true, "energy_eV": {"r2SCAN": 0.01, "HSE06": 0.0}, "electron_barrier_shift_eV": {"r2SCAN": -0.02, "HSE06": -0.02}}, {"relaxed_in": "r2SCAN", "place": "the first atomic layer of Si", "sort": "in place of Si", "height_over_the_boundary_A": -0.3, "neighbours": "3 Si at 2.35 to 2.46 Å and 1 W at 2.67 Å", "replaces_atom": 80, "counts_as_the_interface": true, "energy_eV": {"r2SCAN": 0.11}, "electron_barrier_shift_eV": {"r2SCAN": -0.04}}, {"relaxed_in": "r2SCAN", "place": "the interior of WSi₂", "sort": "in place of Si", "height_over_the_boundary_A": 8.9, "neighbours": "3 Si at 2.58 to 2.59 Å and 5 W at 2.58 to 2.65 Å", "replaces_atom": 114, "counts_as_the_interface": false, "energy_eV": {"r2SCAN": 0.93, "HSE06": 0.87}}], "change_in_an_electrons_potential_energy": {"about": "In r²SCAN, with the dopant on that lowest site: the median over the other atoms in slices of 4 Å, against the deep atoms of Si.", "height_over_the_boundary_A": [-29, -26, -22, -17, -13, -10, -6, -2, 2, 6, 10, 15], "eV": [0.0, 0.0, 0.0, 0.0, 0.0, 0.0, 0.0, -0.01, 0.01, 0.01, 0.01, 0.01]}, "structures": {"about": "Cartesian positions in Å, both relaxed in r²SCAN. The doped one has the lowest site at the interface, and began from PET-MAD's relaxed structure. Atoms count from 1.", "cell": [[7.6993, 0.0, 0.0], [-3.8496, 6.6678, 0.0], [0.0, 0.0, 59.8041]], "boundary_z": 37.51, "held_atoms": [1, 2, 8, 9, 15, 16, 22, 23, 29, 30, 31, 32, 119, 120, 121, 122, 123, 124, 131, 132, 133, 134, 135, 136, 143, 144, 145, 146, 147, 148], "clean": ["Si -1.917 3.328 7.995", "Si 0.008 4.440 8.755", "Si 0.008 4.440 11.109", "Si 1.932 5.551 11.896", "Si 1.933 5.552 14.252", "Si -3.842 6.663 15.039", "Si -3.842 6.663 17.396", "Si -3.842 6.662 7.995", "Si 1.932 1.106 8.755", "Si 1.933 1.106 11.110", "Si 3.857 2.218 11.896", "Si 3.858 2.218 14.252", "Si -1.917 3.329 15.039", "Si -1.917 3.329 17.396", "Si 1.932 3.329 7.995", "Si 3.857 4.440 8.755", "Si 3.858 4.440 11.109", "Si -1.917 5.551 11.896", "Si -1.917 5.551 14.253", "Si 0.007 6.663 15.038", "Si 0.007 6.663 17.396", "Si 0.008 6.662 7.995", "Si 5.782 1.106 8.755", "Si 5.782 1.106 11.109", "Si 0.008 2.217 11.896", "Si 0.008 2.218 14.253", "Si 1.932 3.329 15.038", "Si 1.933 3.330 17.395", "H -1.917 3.329 6.500", "H -3.842 6.662 6.500", "H 1.932 3.328 6.500", "H 0.008 6.662 6.501", "Si 1.932 1.108 18.181", "Si 1.932 1.109 20.538", "Si 3.856 2.219 21.325", "Si 3.856 2.220 23.683", "Si -1.920 3.335 24.466", "Si -1.922 3.340 26.822", "Si 0.005 4.444 27.613", "Si 0.004 4.445 29.971", "Si 1.911 5.591 30.746", "Si 0.008 4.441 18.181", "Si 0.008 4.441 20.538", "Si 1.933 5.551 21.326", "Si 1.934 5.550 23.684", "Si -3.841 6.664 24.466", "Si -3.839 6.664 26.823", "Si 1.939 1.096 27.619", "Si 1.947 1.082 29.980", "Si 3.867 2.220 30.745", "Si 5.781 1.107 18.183", "Si 5.781 1.106 20.540", "Si 0.006 2.219 21.325", "Si 0.005 2.219 23.682", "Si 1.929 3.327 24.472", "Si 1.927 3.322 26.831", "Si 3.845 4.443 27.612", "Si 3.831 4.445 29.969", "Si -1.938 5.519 30.772", "Si 3.857 4.441 18.181", "Si 3.858 4.441 20.538", "Si -1.917 5.554 21.322", "Si -1.915 5.556 23.678", "Si 0.010 6.665 24.467", "Si 0.015 6.665 26.824", "Si 5.789 1.119 27.599", "Si 5.799 1.132 29.952", "Si 0.038 2.221 30.750", "Si 1.887 5.627 33.102", "Si 3.840 6.669 33.913", "Si 0.003 0.014 36.265", "Si 1.736 1.448 37.127", "Si 3.879 2.216 33.101", "Si -1.852 3.227 33.946", "Si 5.869 3.005 36.316", "Si -1.022 5.406 37.786", "Si -1.982 5.466 33.137", "Si -0.116 6.657 33.881", "Si 3.622 0.244 36.222", "Si 5.636 0.777 37.225", "Si 0.079 2.212 33.105", "Si 1.988 3.411 33.840", "Si 2.189 3.600 36.156", "Si 4.218 4.480 37.154", "W 4.984 4.603 39.635", "Si 6.257 2.342 39.584", "Si 7.537 0.152 39.631", "W -0.789 5.693 41.884", "Si 0.506 3.461 41.922", "Si 1.779 1.257 41.906", "W 4.990 0.140 44.168", "Si 2.429 4.581 44.174", "Si 3.705 2.371 44.167", "W 4.986 0.156 39.662", "Si 2.445 4.592 39.517", "Si 3.716 2.389 39.593", "W 6.929 1.263 41.903", "Si 4.345 5.689 41.867", "Si 5.622 3.474 41.872", "W 1.144 2.364 44.180", "Si 2.430 0.133 44.178", "Si -0.146 4.594 44.178", "W 1.142 2.345 39.577", "Si 2.429 0.196 39.635", "Si -0.050 4.551 39.697", "W 3.051 3.469 41.887", "Si 4.354 1.252 41.869", "Si 1.788 5.704 41.866", "W 4.992 4.586 44.171", "Si 6.277 2.358 44.178", "Si 7.554 0.147 44.171", "Si 0.308 3.476 37.419", "W 6.917 1.253 46.458", "Si 4.354 5.692 46.459", "Si 5.630 3.482 46.459", "W 1.144 2.364 48.740", "Si 2.431 0.135 48.746", "Si -0.143 4.594 48.747", "W 3.069 3.476 51.020", "Si 4.356 1.247 51.020", "Si 1.782 5.705 51.020", "W 4.994 4.587 53.304", "Si 6.281 2.358 53.304", "Si 7.556 0.148 53.304", "W 3.068 3.476 46.458", "Si 4.355 1.247 46.457", "Si 1.781 5.705 46.459", "W 4.994 4.587 48.739", "Si 6.280 2.358 48.745", "Si 7.556 0.148 48.746", "W -0.780 5.698 51.020", "Si 0.507 3.469 51.020", "Si 1.782 1.260 51.020", "W 4.994 0.142 53.304", "Si 2.431 4.580 53.304", "Si 3.707 2.371 53.304", "W -0.782 5.699 46.459", "Si 0.505 3.470 46.463", "Si 1.782 1.258 46.463", "W 4.994 0.142 48.739", "Si 2.431 4.580 48.745", "Si 3.706 2.371 48.745", "W 6.919 1.253 51.020", "Si 4.356 5.692 51.020", "Si 5.632 3.482 51.020", "W 1.144 2.364 53.304", "Si 2.431 0.135 53.304", "Si -0.143 4.593 53.304"], "doped": ["Si -1.917 3.328 7.966", "Si 0.008 4.440 8.726", "Si 0.008 4.439 11.081", "Si 1.932 5.551 11.868", "Si 1.932 5.550 14.224", "Si -3.842 6.662 15.011", "Si -3.842 6.661 17.368", "Si -3.842 6.662 7.967", "Si 1.932 1.106 8.727", "Si 1.933 1.105 11.082", "Si 3.857 2.217 11.868", "Si 3.858 2.216 14.225", "Si -1.917 3.327 15.011", "Si -1.917 3.327 17.369", "Si 1.932 3.329 7.967", "Si 3.857 4.440 8.726", "Si 3.858 4.439 11.081", "Si -1.917 5.550 11.868", "Si -1.917 5.550 14.225", "Si 0.007 6.662 15.011", "Si 0.007 6.661 17.368", "Si 0.008 6.662 7.967", "Si 5.782 1.106 8.726", "Si 5.782 1.105 11.081", "Si 0.008 2.217 11.868", "Si 0.008 2.216 14.225", "Si 1.932 3.328 15.010", "Si 1.932 3.328 17.368", "H -1.917 3.329 6.471", "H -3.842 6.662 6.472", "H 1.932 3.328 6.472", "H 0.008 6.662 6.472", "Si 1.931 1.106 18.154", "Si 1.931 1.106 20.511", "Si 3.856 2.216 21.297", "Si 3.856 2.216 23.654", "Si -1.921 3.332 24.439", "Si -1.924 3.336 26.796", "Si 0.004 4.440 27.581", "Si 0.002 4.440 29.936", "Si 1.906 5.584 30.720", "Si 0.007 4.439 18.155", "Si 0.008 4.438 20.512", "Si 1.932 5.548 21.300", "Si 1.934 5.546 23.659", "Si -3.841 6.661 24.442", "Si -3.840 6.661 26.800", "Si 1.938 1.093 27.596", "Si 1.945 1.079 29.958", "Si 3.865 2.215 30.727", "Si 5.781 1.104 18.155", "Si 5.781 1.103 20.513", "Si 0.006 2.216 21.299", "Si 0.004 2.216 23.657", "Si 1.930 3.323 24.446", "Si 1.927 3.317 26.805", "Si 3.844 4.439 27.589", "Si 3.829 4.440 29.948", "Si -1.936 5.512 30.745", "Si 3.857 4.439 18.154", "Si 3.857 4.439 20.511", "Si -1.917 5.551 21.296", "Si -1.916 5.552 23.653", "Si 0.009 6.662 24.440", "Si 0.014 6.662 26.797", "Si 5.787 1.115 27.577", "Si 5.796 1.128 29.930", "Si 0.036 2.221 30.724", "Si 1.877 5.619 33.076", "Si 3.838 6.663 33.851", "Ge -0.001 0.008 36.238", "Si 1.757 1.460 37.131", "Si 3.877 2.211 33.085", "Si -1.854 3.221 33.933", "Si 5.872 2.991 36.308", "Si -1.045 5.386 37.773", "Si -1.978 5.457 33.110", "Si -0.121 6.654 33.868", "Si 3.610 0.230 36.215", "Si 5.607 0.778 37.231", "Si 0.078 2.215 33.079", "Si 1.988 3.408 33.827", "Si 2.187 3.600 36.148", "Si 4.219 4.444 37.162", "W 4.983 4.601 39.636", "Si 6.260 2.343 39.587", "Si 7.538 0.154 39.633", "W -0.788 5.693 41.882", "Si 0.507 3.463 41.919", "Si 1.780 1.257 41.903", "W 4.991 0.141 44.168", "Si 2.429 4.582 44.174", "Si 3.706 2.372 44.167", "W 4.988 0.159 39.665", "Si 2.444 4.595 39.518", "Si 3.717 2.387 39.593", "W 6.930 1.264 41.904", "Si 4.345 5.690 41.869", "Si 5.622 3.476 41.873", "W 1.145 2.364 44.180", "Si 2.430 0.134 44.177", "Si -0.146 4.594 44.177", "W 1.144 2.346 39.577", "Si 2.431 0.193 39.626", "Si -0.049 4.555 39.687", "W 3.051 3.470 41.887", "Si 4.354 1.253 41.870", "Si 1.789 5.705 41.867", "W 4.992 4.587 44.171", "Si 6.278 2.359 44.178", "Si 7.555 0.148 44.171", "Si 0.309 3.471 37.416", "W 6.918 1.253 46.458", "Si 4.355 5.692 46.459", "Si 5.630 3.482 46.459", "W 1.144 2.365 48.740", "Si 2.431 0.135 48.747", "Si -0.143 4.594 48.747", "W 3.069 3.476 51.021", "Si 4.356 1.247 51.021", "Si 1.782 5.705 51.021", "W 4.994 4.587 53.304", "Si 6.281 2.358 53.304", "Si 7.556 0.148 53.304", "W 3.068 3.476 46.459", "Si 4.355 1.248 46.457", "Si 1.781 5.705 46.459", "W 4.994 4.587 48.740", "Si 6.281 2.358 48.745", "Si 7.556 0.148 48.746", "W -0.780 5.698 51.021", "Si 0.507 3.469 51.021", "Si 1.782 1.260 51.021", "W 4.994 0.142 53.304", "Si 2.431 4.580 53.304", "Si 3.707 2.371 53.304", "W -0.781 5.699 46.459", "Si 0.506 3.470 46.462", "Si 1.782 1.259 46.463", "W 4.994 0.142 48.739", "Si 2.431 4.581 48.745", "Si 3.707 2.371 48.745", "W 6.919 1.253 51.021", "Si 4.356 5.692 51.021", "Si 5.632 3.482 51.021", "W 1.144 2.364 53.304", "Si 2.431 0.135 53.304", "Si -0.143 4.593 53.304"]}, "notes_on_the_results": {"warnings": ["In r²SCAN the fit leaves WSi₂ under a mean pressure of 7.7 GPa, which can move a misfitting dopant's energy there by tenths of an eV from a relaxed film's."]}, "run_times": ["r²SCAN relaxation in our DFT code, 17 runs (148 atoms): 169 to 294 s each on 16 vCPUs (AMD EPYC).", "search of the dopant's sites with the learned potential PET-MAD (148 atoms): 358 s on 16 vCPUs (Intel Xeon).", "r²SCAN single point in our DFT code, 27 runs (148 atoms): 39 to 416 s each on 16 vCPUs (AMD EPYC).", "HSE06 single point in our DFT code, 12 runs (148 atoms): 202 to 351 s each on 32 vCPUs (AMD EPYC).", "HSE06 single point in our DFT code, 3 runs (148 atoms): 1,084 to 1,784 s each on 60 vCPUs (Intel Xeon).", "HSE06 single point in our DFT code, 3 runs (148 atoms): 186 to 242 s each on 16 vCPUs (AMD EPYC).", "r²SCAN relaxation in our DFT code, 4 runs (592 atoms): 676 to 1,907 s each on 60 vCPUs (Intel Xeon).", "r²SCAN single point in our DFT code, 4 runs (592 atoms): 526 to 995 s each on 60 vCPUs (Intel Xeon).", "r²SCAN band edges of a bulk crystal in our DFT code, 2 runs (2 atoms): 5 s each on 16 vCPUs (AMD EPYC).", "HSE06 band edges of a bulk crystal in our DFT code (2 atoms): 7 s on 16 vCPUs (AMD EPYC)."]}